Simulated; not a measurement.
{"formula": "Cs2KNbBr6", "space_group": "C2/m", "property": "effective masses", "method": {"name": "r²SCAN+rVV10 without spin–orbit coupling or phonons, as the bare bands' conductivity masses, averaged over each edge's carriers at 300 K", "program": "The DFT code and BoltzTraP2 26.3.1"}, "notes": ["A carrier's mass is the harmonic mean over directions.", "The distance to the next band is the least at one k-point, among the states within 0.1 eV of the edge.", "A density-of-states mass is that of one band with both spins which would hold as many carriers.", "The moments are held in their order, which a real crystal may have lost at 300 K. Another order, even of nearly the same energy, can halve or double a heavy mass.", "Coordinates of k are in the reciprocal axes of the conventional cell.", "The remaining notes are on the crystal's structure and ground state.", "Without a U, the gap in r²SCAN+rVV10 of a compound with moments on an open d shell can be several times too narrow.", "r²SCAN+rVV10 can choose the wrong magnetic order, or give one to a crystal that really has none."], "caution": "Some of these results are doubtful; see the notes after them.", "structure": {"cell": {"a": 13.817, "b": 7.853, "c": 8.242, "beta": 125.31}, "sites": [["Cs", "4i", 0.2474, 0, 0.7487], ["K", "2a", 0, 0, 0], ["Nb", "2d", 0, 0.5, 0.5], ["Br", "4i", 0.2707, 0, 0.2142], ["Br", "8j", 0.0317, 0.2639, 0.3067]], "relaxed_in": "r²SCAN+rVV10", "starting_structure": "a calculated one from the Open Quantum Materials Database"}, "values": {"electron_mass_mₑ": 4.1, "electron_masses_by_direction_mₑ": {"along b": 2.7, "at 11° from the normal to the bc plane": 3.9, "at 11° from c": 8.8}, "electron_density_of_states_mass_mₑ": 2.2, "effective_density_of_conduction_states_at_300_K_per_cm3": 8e+19, "conduction_bottom_at": "Γ", "distance_to_the_next_conduction_band_of_its_spin_eV": 2.08, "distance_to_the_conduction_bottom_of_the_other_spin_eV": 0.79, "hole_mass_mₑ": 4.3, "hole_masses_by_direction_mₑ": {"along b": 3.2, "at 14° from the normal to the ab plane": 3.8, "at 14° from a": 8.2}, "hole_density_of_states_mass_mₑ": 4.5, "effective_density_of_valence_states_at_300_K_per_cm3": 2.4e+20, "valence_top_at": "zone-boundary point k = (1, 0, 0)", "distance_to_the_next_valence_band_of_its_spin_eV": 0.04, "distance_to_the_valence_top_of_the_other_spin_eV": 2.29}, "ground_state": {"method": "r²SCAN+rVV10", "program": "dft", "energy_above_hull_meV_per_atom": 46, "magnetic_order": "ferromagnetic", "kind_of_order_is_decided_in_this_method": false}, "notes_on_the_results": {"notes": ["The gap of these bands, 0.43 eV, is well under HSE06's, 1.56, so their edges may be other states than the real ones, or have other shapes.", "The remaining notes are on the crystal's structure and ground state.", "The crystal's relaxation began in space group Fm-3m with 10 atoms in the primitive cell, and didn't keep that symmetry."], "on_the_method": {"known_error": "We have no test on magnets or on bands as narrow as its electrons' and holes', whose masses depend strongly on the functional, and whose real carriers often hop as small polarons."}}, "run_times": {"this_property": ["r²SCAN+rVV10 single point with band energies, 5 runs (10 atoms, 120 k-points, spin-polarised): from 30 s (bands at 44 k-points) to 59 s (bands at 320 k-points) on 16 vCPUs (Intel Xeon), summing to 3.7 min.", "BoltzTraP2, band interpolation and Boltzmann transport (10 atoms, 3 bands, 490 irreducible k-points): 3 s on 4 vCPUs (Intel Xeon).", "Together these used 59 vCPU-minutes."]}}